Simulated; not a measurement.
{"reaction": "SiPh(OMe)3 + HF → SiPhF(OMe)2 + MeOH", "what": "Exchange of OMe in trimethoxy(phenyl)silane with HF, in the gas", "ligands": {"Ph": "phenyl", "OMe": "methoxo"}, "about": "Each species is calculated as one uncharged molecule in vacuum, in its lowest form found, whatever its form in a real solid, liquid or vapour. Molecules are chosen to fill series, and some have never been made.", "series": ["Exchange of OMe in Si(OMe)3Z with HF, in the gas", "Exchange of OMe in SiPh(OMe)3 with a co-reactant, in the gas"], "method": {"program": "The DFT code, in Gaussian basis sets, with all electrons and scalar relativity (X2C).", "structures": "Shapes, conformers and spins were searched with the learned potential OrbMol-v2. The lowest few of each spin were then relaxed in PBE0-D3(BJ), which also gave the harmonic vibrations. That used x2c-TZVPPall on C and H, and the energies' basis on other atoms.", "energies": "Single points on those structures, each with a search for lower electronic states, in x2c-TZVPPall (quadruple zeta from K on) with added diffuse functions, and with no counterpoise correction. Open shells are unrestricted, and so is a singlet where that lowers it. Each species has the spin that is lowest in ωB97M-V, which is the main method. ωB97M(2) is a double hybrid.", "CCSD(T)": "On restricted Hartree–Fock orbitals, in x2c-TZVPPall, plus MP2's change on going to x2c-QZVPPall with added diffuse functions. Hf to Hg instead have cc-pwCVTZ-PP and cc-pwCVQZ-PP, with core potentials. The valence is correlated, with any shells just under it, and the rest is frozen. It isn't extrapolated to a complete basis.", "thermal_terms": "An ideal gas at 1 bar, of rigid rotors with PBE0-D3(BJ)'s unscaled harmonic vibrations. The entropy of modes under about 100 cm⁻¹ is damped by Grimme's formula. Only one conformer counts, so entropies and free energies of floppy molecules are rough. All the methods share these terms, and the spin–orbit shift.", "charges_and_bond_orders": "Intrinsic charges and spin populations come from the DFT code's own form of intrinsic atomic orbitals, and bond orders are Wiberg–Mayer indices in similar orbitals.", "spin_orbit_coupling": "Only degenerate radicals' first-order lowering is counted, from their PBE0 orbitals, or for a free atom from the DFT code's built-in PBE atom."}, "check_against_measurements": "This reaction counts as unchecked, as the check had too few cases like it. On 30 measured exchange enthalpies (nearly all the mean, per ligand, of replacing all of a centre's halides, methyls or hydrides with HF or water), ωB97M-V is off by a mean of 5 kJ/mol (11%), and passes the marks that were set beforehand.", "check_of_the_search": "Of 139 random reactions that were searched again, with 2.5 times the effort and other random starts, 0 of 263 species and 2 of 32 saddles came out over 4 kJ/mol lower. The largest fall in a barrier was 41 kJ/mol (13%). The reaction enthalpies moved by a mean of 0.1 kJ/mol (0.04%). That leaves out 1 whose repeat hadn't ended.", "products_less_reactants": {"enthalpy_at_298_K_kJ_per_mol": {"ωB97M-V": -38.0, "PBE0-D3(BJ)": -36.8, "r²SCAN-D4": -40.8, "ωB97M(2)": -36.9, "CCSD(T)": -36.0}, "agreement": "The 5 values agree on its sign. They span 5 kJ/mol, or 13% of ωB97M-V's.", "its_parts_kJ_per_mol": {"ωB97M-V electronic energy": -40.7, "spin–orbit shift": 0.0, "PBE0-D3(BJ) zero-point energy": 5.8, "heating to 298 K": -3.1}, "PBE0-D3(BJ)_entropy_at_298_K_J_per_mol_K": 29, "ωB97M-V_Gibbs_energy_at_1_bar_kJ_per_mol": {"298 K": -47, "500 K": -54, "700 K": -60}, "D3(BJ)_dispersion's_part_of_PBE0's_value_kJ_per_mol": 8.8}, "barrier": {"path": "One step, in the reactant's spin, in which one molecule of the co-reactant binds to the centre, and passes a hydrogen to the leaving ligand's donor atom. No other mechanism was searched, and one may be faster. Any complex of the two reactants isn't calculated here. Where a Lewis acid meets a base such as NH3 or H2O, the barrier from their complex can be higher by 100 kJ/mol or more.", "search": "It's the lowest found in 40 tries with the learned potential OrbMol-v2, refined in PBE0-D3(BJ). Only the potential's own saddle, which lies close by, was followed downhill to both sides.", "check_against_measurements": "This kind of step is unchecked, as the check had no such case. A check on 9 measured activation energies (of β-hydride elimination from alkyls of B, Al and Ga, and of the decay of SiH4, Si2H6 and GeH4) missed its marks, as only 5 gave a saddle in PBE0. With ωB97M-V added for such saddles, 9 of the same cases give one, and ωB97M-V is off by a mean of 10 kJ/mol (6.3%), and most on Si2H6, whose saddle lies under its products. Its changes between like molecules are 83% off, and too few are clear for a verdict.", "from_the_separate_reactants_to_the_saddle_without_tunnelling": {"enthalpy_at_298_K_kJ_per_mol": {"ωB97M-V": 45.3, "PBE0-D3(BJ)": 46.7, "r²SCAN-D4": 37.5, "ωB97M(2)": 50.4, "CCSD(T)": 55.2}, "agreement": "The 5 values agree on its sign. They span 18 kJ/mol, or 39% of ωB97M-V's.", "its_parts_kJ_per_mol": {"ωB97M-V electronic energy": 46.1, "spin–orbit shift": 0.0, "PBE0-D3(BJ) zero-point energy": 6.6, "heating to 298 K": -7.3}, "PBE0-D3(BJ)_entropy_at_298_K_J_per_mol_K": -167, "ωB97M-V_Gibbs_energy_at_1_bar_kJ_per_mol": {"298 K": 95, "500 K": 128, "700 K": 161}, "D3(BJ)_dispersion's_part_of_PBE0's_value_kJ_per_mol": -7.0}, "saddle_in_PBE0-D3(BJ)": {"imaginary_wavenumber_cm⁻¹": 446, "breaking": [{"bond": "F–H", "length_Å": 1.271, "order": 0.27}, {"bond": "Si–O", "length_Å": 1.782, "order": 0.52}], "forming": [{"bond": "O–H", "length_Å": 1.088, "order": 0.52}, {"bond": "Si–F", "length_Å": 2.057, "order": 0.25}], "moving_hydrogen's_intrinsic_charge_e": 0.43, "centre's_intrinsic_charge_e": 1.66, "atoms_Å": "Si 0.000 0.000 0.000; C 2.489 -1.301 0.139; C 3.609 -1.838 0.754; C 3.768 -1.720 2.126; C 2.810 -1.054 2.876; C 1.699 -0.504 2.256; C 1.514 -0.624 0.876; H 2.369 -1.399 -0.933; H 4.358 -2.350 0.161; H 4.641 -2.143 2.610; H 2.934 -0.954 3.948; H 0.974 0.041 2.845; C -0.568 2.066 -1.875; O 0.168 1.613 -0.738; H -1.636 2.080 -1.658; H -0.367 1.380 -2.692; H -0.219 3.067 -2.120; C -0.328 -2.048 -1.722; O 0.056 -0.714 -1.498; H 0.241 -2.745 -1.096; H -1.391 -2.193 -1.515; H -0.133 -2.290 -2.768; C -2.068 -0.448 1.747; O -1.484 -0.491 0.466; H -2.259 0.578 2.061; H -1.428 -0.926 2.493; H -3.011 -0.994 1.698; F -0.137 1.495 1.407; H -0.013 2.018 0.256"}}, "rates": {"method": "Transition-state theory for this one path, with no tunnelling or recrossing, for a free precursor molecule in 100 Pa of the co-reactant. It's capped where the step or its reverse would outrun the collisions of hard spheres 5 Å across. Where the two bind by over about 90 kJ/mol, most of the precursor can be held as their complex, and reacts more slowly than this. It's the forward rate alone, in the high-pressure limit, so a small molecule at a reactor's pressure can be far slower, and a surface far faster. The rates aren't checked against measurements, and an error of 10 kJ/mol changes one 8-fold at 300 °C. The methods share their entropies, whose error can be tenfold too, and isn't in the spread.", "200 °C": {"log10_of_the_rate_per_s": {"ωB97M-V": -3.7, "PBE0-D3(BJ)": -3.8, "r²SCAN-D4": -2.8, "ωB97M(2)": -4.2, "CCSD(T)": -4.8}, "spread_across_methods_in_powers_of_ten": 2.0, "in_ωB97M-V": {"set_by": "the saddle", "ΔH_kJ_per_mol": 44, "log10_of_the_prefactor_of_exp(−ΔH/RT)_per_s": 1.2}}, "300 °C": {"log10_of_the_rate_per_s": {"ωB97M-V": -2.7, "PBE0-D3(BJ)": -2.8, "r²SCAN-D4": -2.0, "ωB97M(2)": -3.1, "CCSD(T)": -3.6}, "spread_across_methods_in_powers_of_ten": 1.6, "in_ωB97M-V": {"set_by": "the saddle", "ΔH_kJ_per_mol": 44, "log10_of_the_prefactor_of_exp(−ΔH/RT)_per_s": 1.3}}, "400 °C": {"log10_of_the_rate_per_s": {"ωB97M-V": -2.0, "PBE0-D3(BJ)": -2.1, "r²SCAN-D4": -1.4, "ωB97M(2)": -2.4, "CCSD(T)": -2.7}, "spread_across_methods_in_powers_of_ten": 1.4, "in_ωB97M-V": {"set_by": "the saddle", "ΔH_kJ_per_mol": 43, "log10_of_the_prefactor_of_exp(−ΔH/RT)_per_s": 1.4}}}, "species": [{"species": "SiPh(OMe)3", "name": "trimethoxy(phenyl)silane", "formula": "C9H14O3Si", "spin": "singlet", "starts_relaxed": {"by the learned potential": 32, "by DFT, until clearly higher": 3}, "in_PBE0-D3(BJ)": {"bonds_to_the_centre": [{"ligand": "Ph", "count": 1, "distances_Å": {"Si–C": 1.852}, "bond_order": 0.8, "relaxed_force_constant_N_per_m": 316, "ligand's_intrinsic_charge_e": -0.31}, {"ligand": "OMe", "count": 3, "distances_Å": {"Si–O": 1.63}, "bond_order": 0.77, "relaxed_force_constant_N_per_m": 481, "ligand's_intrinsic_charge_e": -0.45}], "angles_degrees": {"C–Si–O": [107, 110, 114], "O–Si–O": [105, 107, 113]}, "centre's_charge_e": {"intrinsic": 1.68, "Bader": 3.18}, "dipole_moment_D": 0.94, "highest_filled_level_eV": -7.34, "orbital_gap_eV": 6.7, "zero_point_energy_kJ_per_mol": 578.7, "entropy_at_298_K_J_per_mol_K": 524, "strongest_harmonic_infrared_bands_[cm⁻¹,km/mol]": [[768, 156], [1147, 571], [1161, 179], [1216, 236], [3024, 183]], "atoms_Å": "Si 0.000 0.000 0.000; C 0.714 0.415 2.699; C 1.119 1.157 3.799; C 1.417 2.503 3.652; C 1.309 3.104 2.405; C 0.901 2.359 1.309; C 0.595 1.003 1.438; H 0.493 -0.640 2.824; H 1.206 0.684 4.770; H 1.736 3.085 4.508; H 1.545 4.155 2.288; H 0.823 2.831 0.337; C -2.369 -0.901 0.892; O -1.619 -0.178 -0.056; H -3.413 -0.894 0.578; H -2.302 -0.442 1.883; H -2.028 -1.938 0.959; C 0.030 0.437 -2.647; O 0.450 0.793 -1.348; H 0.329 -0.585 -2.896; H -1.056 0.517 -2.744; H 0.500 1.120 -3.354; C 1.979 -1.809 0.153; O 0.600 -1.522 0.087; H 2.481 -1.553 -0.785; H 2.097 -2.879 0.330; H 2.466 -1.263 0.967"}}, {"species": "HF", "name": "hydrogen fluoride", "formula": "HF", "smiles": "F", "spin": "singlet"}, {"species": "SiPhF(OMe)2", "name": "fluorodimethoxy(phenyl)silane", "formula": "C8H11FO2Si", "spin": "singlet", "starts_relaxed": {"by the learned potential": 32, "by DFT, until clearly higher": 3}, "in_PBE0-D3(BJ)": {"bonds_to_the_centre": [{"ligand": "Ph", "count": 1, "distances_Å": {"Si–C": 1.842}, "bond_order": 0.82, "relaxed_force_constant_N_per_m": 328, "ligand's_intrinsic_charge_e": -0.29}, {"ligand": "F", "count": 1, "distances_Å": {"Si–F": 1.601}, "bond_order": 0.64, "relaxed_force_constant_N_per_m": 496, "ligand's_intrinsic_charge_e": -0.56}, {"ligand": "OMe", "count": 1, "distances_Å": {"Si–O": 1.615}, "bond_order": 0.82, "relaxed_force_constant_N_per_m": 516, "ligand's_intrinsic_charge_e": -0.44}, {"ligand": "OMe", "count": 1, "distances_Å": {"Si–O": 1.628}, "bond_order": 0.78, "relaxed_force_constant_N_per_m": 487, "ligand's_intrinsic_charge_e": -0.45}], "angles_degrees": {"C–Si–F": [107], "C–Si–O": [110, 114], "F–Si–O": [108, 111], "O–Si–O": [107]}, "centre's_charge_e": {"intrinsic": 1.75, "Bader": 3.19}, "dipole_moment_D": 1.42, "highest_filled_level_eV": -7.48, "orbital_gap_eV": 6.68, "zero_point_energy_kJ_per_mol": 474.1, "entropy_at_298_K_J_per_mol_K": 489, "strongest_harmonic_infrared_bands_[cm⁻¹,km/mol]": [[789, 140], [896, 136], [1151, 381], [1166, 187], [1218, 156]], "atoms_Å": "Si 0.000 0.000 0.000; C 2.781 0.030 0.442; C 4.089 0.417 0.201; C 4.374 1.274 -0.853; C 3.351 1.742 -1.663; C 2.042 1.353 -1.419; C 1.738 0.491 -0.365; H 2.569 -0.643 1.266; H 4.888 0.049 0.833; H 5.397 1.577 -1.043; H 3.573 2.409 -2.487; H 1.247 1.719 -2.059; F -0.922 0.606 -1.159; C -1.251 -2.331 0.507; O -0.126 -1.610 0.049; H -1.570 -1.982 1.492; H -2.086 -2.236 -0.192; H -0.971 -3.382 0.577; C -0.609 1.941 1.749; O -0.554 0.570 1.421; H -1.346 2.464 1.135; H 0.366 2.422 1.617; H -0.900 2.028 2.796"}}, {"species": "MeOH", "name": "methanol", "formula": "CH4O", "smiles": "CO", "spin": "singlet"}], "run_times": ["search over shapes, conformers and spins, with the learned potential OrbMol-v2, 4 runs (2 to 27 atoms): 10 to 100 s each on 4 vCPUs (AMD EPYC).", "PBE0-D3(BJ) relaxations and vibrations, in the DFT code (27 atoms): 103 s on 16 vCPUs (AMD EPYC).", "single points in four functionals, with PBE0's charges and bond orders, in the DFT code, 2 runs (27 to 29 atoms): 78 to 88 s each on 16 vCPUs (AMD EPYC).", "PBE0-D3(BJ) relaxations and vibrations, in the DFT code, 2 runs (2 to 6 atoms): 4 to 16 s each on 4 vCPUs (AMD EPYC).", "single points in four functionals, with PBE0's charges and bond orders, in the DFT code, 2 runs (2 to 6 atoms): 9 to 20 s each on 4 vCPUs (AMD EPYC).", "PBE0-D3(BJ) relaxations and vibrations, in the DFT code (23 atoms): 184 s on 8 vCPUs (AMD EPYC).", "single points in four functionals, with PBE0's charges and bond orders, in the DFT code (23 atoms): 100 s on 8 vCPUs (AMD EPYC).", "CCSD(T) in a triple-zeta basis, and MP2 in a quadruple-zeta one, in the DFT code, 3 runs (23 to 29 atoms): 32 to 62 s each on one H200.", "CCSD(T) in a triple-zeta basis, and MP2 in a quadruple-zeta one, in the DFT code, 2 runs (2 to 6 atoms): 3 to 5 s each on 4 vCPUs (AMD EPYC).", "search for the saddle point, with the learned potential OrbMol-v2 (29 atoms): 953 s on 4 vCPUs (AMD EPYC).", "PBE0-D3(BJ) saddle search and vibrations, in the DFT code (29 atoms): 137 s on 16 vCPUs (AMD EPYC)."]}